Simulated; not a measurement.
{"formula": "ZnIn2Te2S2", "space_group": "P1", "property": "refractive index and optical absorption", "method": {"name": "r²SCAN+rVV10 by independent particles, moved to HSE06's gap, without excitons, local fields, phonons or spin–orbit coupling", "program": "dft", "known_error": "In our tests on 54 crystals with direct gaps over 1.2 eV, it missed the refractive index measured below the gap by 3% on average, while Abbe numbers were about a quarter too high, and absorption near the edge was often only half the measured."}, "notes": ["If p, d or f levels of Te form a band edge, spin–orbit coupling mixes them, which can shrink the spread between polarisations.", "The onsets share the error of HSE06's gap. In our tests on 150 semiconductors to which it gave 1 to 4 eV, HSE06 missed the measured gap by 0.3 eV on average, and was up to about 1 eV too narrow in ionic ones.", "The remaining notes are on the crystal's structure and ground state.", "The gap in r²SCAN+rVV10 is typically 20 to 30% too narrow, by our tests."], "caution": "Some of these results are doubtful; see the notes after them.", "structure": {"cell": {"a": 5.654, "b": 5.936, "c": 7.127, "alpha": 67.29, "beta": 66.62, "gamma": 89.88}, "sites": [["Zn", "1a", 0, 0, 0], ["In", "1a", 0.2737, 0.7733, 0.5093], ["In", "1a", 0.4928, 0.5381, 0.0169], ["Te", "1a", 0.063, 0.1518, 0.2833], ["Te", "1a", 0.8631, 0.3711, 0.7302], ["S", "1a", 0.3731, 0.9038, 0.7688], ["S", "1a", 0.6528, 0.6617, 0.2485]], "relaxed_in": "r²SCAN+rVV10", "starting_structure": "a calculated one from the Open Quantum Materials Database"}, "values": {"refractive_index_at_long_wavelengths": 2.69, "electronic_permittivity": 7.26, "refractive_index_at_589_nm": 3.06, "refractive_index_at_589_nm_by_polarisation": {"at 32° from a": 2.99, "at 55° from b": 3.0, "at 32° from c": 3.2}, "birefringence_at_long_wavelengths": 0.14, "birefringence_at_589_nm": 0.205, "abbe_number": null, "onset_of_direct_absorption_at_1_per_μm_eV": 1.9, "onset_above_band_gap_eV": 0.11, "onset_of_direct_absorption_at_10_per_μm_eV": 2.71, "direct_absorption_at_589_nm_per_μm": 1.8, "efficiency_of_an_ideal_solar_cell_0.5_μm_thick_by_direct_absorption_percent": 23.1}, "ground_state": {"method": "r²SCAN+rVV10", "program": "dft", "energy_above_hull_meV_per_atom": 46, "magnetic_order": "none"}, "notes_on_the_results": {"notes": ["Every transition is moved up by 0.41 eV, which makes the least direct gap 1.79 eV, as in HSE06. That is also its band gap.", "The transition across r²SCAN+rVV10's least direct gap, at Γ, is allowed: its Kane energy 2|p|²/m is 3.32 eV, as a mean over polarisations.", "Some polarisation reaches 1 per μm at 1.81 eV, and at 2.33 eV all of them do, a spread of 0.52 eV. The first polarisation lies at 24° from c and the last at 51° from b, 90° apart.", "Up to 9 eV, the mean ε₂, smoothed, has a peak of 11 at 5.6 eV.", "Light of 589 nm lies above the direct gap, so the index there is the real part of a complex one, which we haven't tested and which can change fast with the wavelength. The mean index rises by 0.2845 from 656 to 486 nm, for an Abbe number of 7.3, which doesn't count, since the crystal absorbs at or near those wavelengths.", "Sunlight (AM1.5G) offers 19.8 mA/cm² above the band gap of 1.79 eV, of which a film 500 nm thick on a mirror, with no reflection at its front, absorbs 16.8. With only the radiative loss of a perfect absorber with that gap, a film's efficiency would be 23.1%.", "Spin–orbit coupling, which is left out, narrows the least direct gap by 0.08 eV, and may move the onsets by as much."]}, "run_times": {"this_property": ["HSE06 single point with band energies (7 atoms, 100 k-points, bands at 4 k-points): 54 s on 16 vCPUs (AMD EPYC).", "r²SCAN+rVV10 single point with independent-particle optics, 2 runs (7 atoms, 96 k-points): 41 s (1 k-point for the optics, 12 empty bands) and 8.1 min (36 empty bands) on 4 vCPUs (AMD EPYC).", "Together these used 50 vCPU-minutes."]}}